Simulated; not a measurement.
{"formula": "CaPO3", "space_group": "P2_1/c", "property": "effective masses", "method": {"name": "r²SCAN without spin–orbit coupling or phonons, as the bare bands' conductivity masses, averaged over each edge's carriers at 300 K", "program": "The DFT code and BoltzTraP2 26.3.1", "known_error": "In our tests against HSE06 with spin–orbit coupling, r²SCAN's mean masses were 8% off for the electrons of 12 semiconductors and 13% off for the holes of nine, which were mostly too light."}, "notes": ["A carrier's mass is the harmonic mean over directions.", "The distance to the next band is the least at one k-point, among the states within 0.1 eV of the edge.", "Coordinates of k are in the reciprocal axes of the conventional cell.", "The remaining notes are on the crystal's structure and ground state.", "The gap in r²SCAN is typically 20 to 30% too narrow, by our tests."], "structure": {"cell": {"a": 5.927, "b": 5.381, "c": 10.55, "beta": 114.09}, "sites": [["Ca", "4e", 0.2104, 0.0534, 0.1851], ["P", "4e", 0.3378, 0.5775, 0.417], ["O", "4e", 0.1836, 0.6944, 0.4877], ["O", "4e", 0.1801, 0.1284, 0.8204], ["O", "4e", 0.443, 0.7523, 0.3398]], "relaxed_in": "r²SCAN", "starting_structure": "a calculated one from the Alexandria database"}, "values": {"electron_mass_mₑ": 1.3, "electron_masses_by_direction_mₑ": {"at 8° from the normal to the ab plane": 1.1, "along b": 1.2, "at 8° from a": 1.7}, "electron_density_of_states_mass_mₑ": 1.8, "effective_density_of_conduction_states_at_300_K_per_cm3": 6.3e+19, "conduction_bottom_at": "near k = (0.11, 0, 0.12)", "distance_to_the_next_conduction_band_eV": 0.07, "hole_mass_mₑ": 2.1, "hole_masses_by_direction_mₑ": {"at 27° from [101]": 0.84, "along b": 4.5, "at 7° from [10−1]": 40}, "hole_density_of_states_mass_mₑ": 4.2, "effective_density_of_valence_states_at_300_K_per_cm3": 2.2e+20, "valence_top_at": "zone-boundary point k = (0.5, 0, 0)", "distance_to_the_next_valence_band_eV": 0.35}, "ground_state": {"method": "r²SCAN", "program": "dft", "energy_above_hull_meV_per_atom": 107, "magnetic_order": "none"}, "run_times": {"this_property": ["r²SCAN single point with band energies, 6 runs (20 atoms, 36 k-points): from 7 s (bands at 53 k-points) to 18 s (bands at 320 k-points) on 16 vCPUs (AMD EPYC), summing to 78 s.", "r²SCAN single point with band energies (20 atoms, 36 k-points, bands at 1 k-point): 10 s on 4 vCPUs (AMD EPYC).", "BoltzTraP2, band interpolation and Boltzmann transport (20 atoms, 5 bands, 632 irreducible k-points): 23 s on 4 vCPUs (AMD EPYC).", "Together these used 23 vCPU-minutes."]}}